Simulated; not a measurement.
{"formula": "IrIn3", "space_group": "Pnma", "property": "relaxed structure and formation energy", "method": {"name": "r²SCAN", "program": "dft", "known_error": "On alloys and other crystals with few anions or none in our tests, it missed measured formation enthalpies by 0.05 eV per atom and volumes by 1.5% on average."}, "notes": ["A learned potential took the relaxation's first steps, and DFT finished it. No distortion of lower symmetry was looked for, except any that an order of spins or orbitals brings, so the crystal may be unstable against one.", "The values with spin–orbit coupling rest on a further run, with no atom moved. All the others leave it out.", "The hull is built from a list of measured and predicted phases of these elements, in the same method. Most of those were relaxed by a learned potential and then loosely by DFT, which in a few left the potential's cell as it was.", "In our tests the cohesive energies of 22 transition metals missed by 0.4 eV per atom on average, and a compound carries its elements' errors in proportion.", "The states at the Fermi level are averaged over about 0.1 eV.", "A label such as In1 counts that element's sites, in the structure's order.", "The formation energy is relative to fcc Ir and tetragonal In."], "values": {"formation_energy_eV_per_atom": -0.269, "energy_above_hull_meV_per_atom": 0, "cohesive_energy_eV_per_atom": 3.85, "band_gap_eV": 0.0, "states_at_fermi_level_per_eV_per_atom": 0.37, "unenhanced_sommerfeld_coefficient_mJ_per_K2_per_mol_of_atoms": 0.87, "density_g_per_cm3": 10.66, "volume_Å3_per_atom": 20.9, "magnetic_order": "none", "formation_energy_with_spin_orbit_eV_per_atom": -0.263, "band_gap_with_spin_orbit_eV": 0.0, "states_at_fermi_level_with_spin_orbit_per_eV_per_atom": 0.36, "dimensions_of_bonding": 3, "is_polar": false, "nearest_neighbours_Å": {"Ir–In": 2.76}, "neighbours": {"Ir": "9 In at 2.76 to 2.96 Å", "In1": "3 Ir (1 at 2.76, 1 at 2.83 and 1 at 2.96 Å) and 10 In at 3.13 to 3.59 Å", "In2": "3 Ir (1 at 2.76, 1 at 2.77 and 1 at 2.79 Å) and 9 In at 3.05 to 3.59 Å"}, "lowest_mixture_of_other_formulas": [{"formula": "Ir2In5", "space_group": "C2/c", "share_of_atoms": 0.656, "formation_energy_eV_per_atom": -0.262, "structure_is_from": "Alexandria"}, {"formula": "Ir2In9", "space_group": "P2_1/c", "share_of_atoms": 0.344, "formation_energy_eV_per_atom": -0.212, "structure_is_by_analogy": true}], "energy_above_that_mixture_meV_per_atom": -24}, "measured": ["Measured on In3Ir (P42/mnm): band gap 0 eV (metallic, no gap)."], "structure": {"cell": {"a": 7.494, "b": 8.349, "c": 5.345}, "sites": [["Ir", "4c", 0.1281, 0.25, 0.0624], ["In", "4c", 0.4914, 0.25, 0.918], ["In", "8d", 0.1686, 0.5537, 0.8634]], "relaxed_in": "r²SCAN", "before_relaxation": {"source": "a calculated one from the Materials Project", "space_group": "Pnma", "cell": {"a": 7.524, "b": 8.355, "c": 5.341}, "sites": [["Ir", "4c", 0.1271, 0.25, 0.0619], ["In", "4c", 0.4894, 0.25, 0.9182], ["In", "8d", 0.1691, 0.5543, 0.8652]]}}, "notes_on_the_results": {"notes": ["Another structure of this formula, one from the Materials Project in space group P4_2/mnm, lies 3 meV per atom above the crystal, which counts as a tie, and its volume is about 8% larger.", "The relaxed crystal is itself among the listed phases, one from the Materials Project, and the Materials Project or the COD lists a sample in its space group.", "No lower state came from starting with parallel or opposed spins."]}, "run_times": {"relaxation_and_ground_state": ["r²SCAN single point, 3 runs (16 atoms): from 17 s (120 k-points, light settings) to 53 s (24 k-points, spin-polarised) on 4 vCPUs (Intel Xeon), summing to 1.7 min.", "r²SCAN single point, 8 runs: from 16 s (16 atoms, 280 k-points) to 2.5 min (32 atoms, 64 k-points, spin-polarised, light settings) on 16 vCPUs, summing to 11 min.", "r²SCAN relaxation (16 atoms, 120 k-points, 6 steps): 81 s on 16 vCPUs (AMD EPYC).", "r²SCAN single point with band energies (16 atoms, 144 k-points, bands at 123 k-points): 40 s on 16 vCPUs (AMD EPYC).", "r²SCAN single point with density of states (16 atoms, 64 k-points, 512-point k-mesh for the density of states): 27 s on 16 vCPUs (AMD EPYC).", "r²SCAN+SOC single point with density of states (16 atoms, 64 k-points, 512-point k-mesh for the density of states): 9.6 min on 16 vCPUs (Intel Xeon).", "Together these used 6.2 vCPU-hours."]}}